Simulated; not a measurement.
{"formula": "BaCuSnSe3", "space_group": "P2_1/m", "property": "lattice thermal conductivity", "of": {"temperature_K": 300}, "method": {"name": "harmonic phonons by finite displacements in r²SCAN+rVV10", "program": "Our DFT code for the forces and phonopy 4.13 for the interpolation, with our own scripts for the force constants and sums", "known_error": "In our tests of r²SCAN, 11 of 136 crystals with a measured structure had an imaginary mode, and in 7 crystals whose lowest mode was at 20i to 73i cm⁻¹, VASP's lay within 9 cm⁻¹ of it."}, "notes": ["The electrons are smeared by 0.15 eV, which weakens any anomaly that comes from the Fermi surface.", "In a metal an imaginary mode can depend on the functional: in our test on a compound without moments, one of about 70i cm⁻¹ in r²SCAN was a real 75 in PBEsol.", "The k-points can move a metal's low modes far: in our tests a denser mesh raised one by half in one metal, and made a large imaginary one real in another.", "The values leave out spin–orbit coupling."], "caution": "Some of these results are doubtful; see the notes after them.", "structure": {"cell": {"a": 8.817, "b": 4.172, "c": 9.008, "beta": 106.08}, "sites": [["Ba", "2e", 0.1882, 0.25, 0.2473], ["Cu", "2e", 0.0678, 0.25, 0.58], ["Sn", "2e", 0.6616, 0.25, 0.1447], ["Se", "2e", 0.1164, 0.25, 0.8638], ["Se", "2e", 0.5503, 0.25, 0.8177], ["Se", "2e", 0.7854, 0.25, 0.4656]], "relaxed_in": "r²SCAN+rVV10", "starting_structure": "a calculated one from the Alexandria database"}, "values": {"conductivity_W_per_m_K": null}, "ground_state": {"method": "r²SCAN+rVV10", "program": "our DFT code", "energy_above_hull_meV_per_atom": 75, "magnetic_order": "none"}, "notes_on_the_results": {"notes": ["No conductivity was calculated, since the Boltzmann equation needs every phonon to be real.", "The imaginary modes weren't calculated again with more k-points, although too few can make one where the bands are steep.", "There are imaginary modes at 3 of the 8 wavevectors that were calculated. The lowest calculated mode is 42i cm⁻¹ at Γ. It has 85% of its kinetic energy on Se. Se moves furthest. So the crystal, as calculated, would distort at 0 K, unless zero-point motion prevents it. Heat can make such a structure stable, which harmonic phonons can't show."]}, "run_times": {"this_property": ["Our DFT code, r²SCAN+rVV10 single point, 97 runs: from 19 s (12 atoms, 192 k-points) to 3.0 min (24 atoms, 96 k-points) on 16 vCPUs, summing to 2.5 h.", "phonopy, phonon spectrum and thermal properties from given force constants (12 atoms): 1 s on 4 vCPUs (AMD EPYC).", "phonopy, phonon density of states from given force constants (12 atoms): 1 s on 4 vCPUs (AMD EPYC).", "Together these used 40 vCPU-hours."]}}